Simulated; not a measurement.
{"formula": "Pt13In9", "space_group": "C2/m", "property": "relaxed structure and formation energy", "method": {"name": "r²SCAN", "program": "our DFT code", "known_error": "On alloys and other crystals with few anions or none in our tests, it missed measured formation enthalpies by 0.05 eV per atom and volumes by 1.5% on average. Its competing phases and elements may have used one too. Put on one zero, their energies agreed within 0.13 meV per atom in nine of ten, but about one magnetic run in fifty ended in another state."}, "notes": ["A learned potential took the relaxation's first steps, and DFT finished it. No distortion of lower symmetry was looked for, except any that an order of spins or orbitals brings, so the crystal may be unstable against one.", "The values with spin–orbit coupling rest on a further run, with no atom moved. All the others leave it out. In our tests on six compounds, our DFT code and VASP differed by 0.01 eV per atom on average in the coupling's effect on the formation energy.", "The hull is built from a list of measured and predicted phases of these elements, in the same method. Most of those were relaxed by a learned potential and then loosely by DFT, which in a few left the potential's cell as it was.", "In our tests the cohesive energies of 22 transition metals missed by 0.4 eV per atom on average, and a compound carries its elements' errors in proportion.", "The states at the Fermi level are averaged over about 0.1 eV.", "A label such as Pt1 counts that element's sites, in the structure's order.", "The formation energy is relative to fcc Pt and tetragonal In.", "Our list of phases has no other structure of this formula, so none was compared."], "values": {"formation_energy_eV_per_atom": -0.528, "energy_above_hull_meV_per_atom": 59, "cohesive_energy_eV_per_atom": 4.87, "band_gap_eV": 0.0, "states_at_fermi_level_per_eV_per_atom": 0.32, "unenhanced_sommerfeld_coefficient_mJ_per_K2_per_mol_of_atoms": 0.76, "density_g_per_cm3": 15.23, "volume_Å3_per_atom": 17.69, "magnetic_order": "none", "formation_energy_with_spin_orbit_eV_per_atom": -0.485, "band_gap_with_spin_orbit_eV": 0.0, "states_at_fermi_level_with_spin_orbit_per_eV_per_atom": 0.32, "dimensions_of_bonding": 3, "is_polar": false, "nearest_neighbours_Å": {"Pt–In": 2.68}, "neighbours": {"Pt1 and Pt2": "6 In at 2.82 to 3.00 Å and 6 Pt at 2.82 to 2.97 Å", "Pt3": "6 In (2 at 2.73, 2 at 2.76 and 2 at 2.93 Å) and 6 Pt (2 at 2.82, 2 at 3.04 and 2 at 3.05 Å)", "Pt4": "7 In at 2.79 to 3.27 Å and 6 Pt (1 at 2.84, 3 at 2.88 and 2 at 2.98 Å)", "Pt5 and Pt6": "6 In at 2.68 to 2.87 Å and 5 Pt at 2.88 to 3.05 Å", "In1": "8 Pt (2 at 2.79, 2 at 2.81 and 4 at 2.82 Å) and 6 In (4 at 3.30 and 2 at 3.31 Å)", "In2": "8 Pt (7 at 2.73 to 2.82 and 1 at 3.27 Å) and 2 In at 3.29 and 3.31 Å", "In3": "10 Pt at 2.68 to 3.00 Å", "In4": "9 Pt at 2.75 to 3.21 Å and 1 In at 3.30 Å"}, "lowest_mixture_of_other_formulas": [{"formula": "Pt3In2", "space_group": "P6_3/mmc", "share_of_atoms": 0.909, "formation_energy_eV_per_atom": -0.583, "structure_is_from": "the Materials Project"}, {"formula": "PtIn", "space_group": "P6_3/mmc", "share_of_atoms": 0.091, "formation_energy_eV_per_atom": -0.626, "structure_is_from": "OQMD"}], "energy_above_that_mixture_meV_per_atom": 59}, "structure": {"cell": {"a": 11.259, "b": 8.88, "c": 9.565, "beta": 125.53}, "sites": [["Pt", "2a", 0, 0, 0], ["Pt", "4f", 0.25, 0.25, 0.5], ["Pt", "4h", 0, 0.2459, 0.5], ["Pt", "4i", 0.2553, 0, 0.0063], ["Pt", "4i", 0.4556, 0, 0.6784], ["Pt", "8j", 0.1989, 0.2587, 0.1587], ["In", "2b", 0, 0.5, 0], ["In", "4i", 0.1797, 0, 0.6209], ["In", "4i", 0.2979, 0, 0.3342], ["In", "8j", 0.0366, 0.2125, 0.8095]], "relaxed_in": "r²SCAN", "before_relaxation": {"source": "a calculated one from the Materials Project", "space_group": "C2/m", "cell": {"a": 11.36, "b": 8.986, "c": 9.644, "beta": 125.43}, "sites": [["Pt", "2a", 0, 0, 0], ["Pt", "4f", 0.25, 0.25, 0.5], ["Pt", "4h", 0, 0.2477, 0.5], ["Pt", "4i", 0.2556, 0, 0.0072], ["Pt", "4i", 0.4538, 0, 0.6764], ["Pt", "8j", 0.1973, 0.26, 0.1597], ["In", "2b", 0, 0.5, 0], ["In", "4i", 0.1776, 0, 0.6176], ["In", "4i", 0.2969, 0, 0.3319], ["In", "8j", 0.0391, 0.2138, 0.8106]]}}, "notes_on_the_results": {"notes": ["The relaxed crystal is itself among the listed phases, one from the Materials Project, and the Materials Project or the COD lists a sample in its space group.", "No lower state came from starting with parallel spins."]}, "run_times": {"relaxation_and_ground_state": ["Our DFT code, r²SCAN single point, 5 runs (22 atoms): from 12 s (80 k-points, light settings) to 28 s (245 k-points) on 16 vCPUs (AMD EPYC), summing to 81 s.", "Our DFT code, r²SCAN relaxation, 2 runs (22 atoms): 33 s (120 k-points, 5 steps) and 38 s (245 k-points, 4 steps) on 16 vCPUs (AMD EPYC).", "Our DFT code, r²SCAN single point with band energies (22 atoms, 128 k-points, bands at 194 k-points): 38 s on 16 vCPUs (AMD EPYC).", "Our DFT code, r²SCAN single point with density of states (22 atoms, 48 k-points, 384-point k-mesh for the density of states): 17 s on 16 vCPUs (AMD EPYC).", "Our DFT code, r²SCAN+SOC single point with density of states (22 atoms, 48 k-points, 384-point k-mesh for the density of states): 95 s on 16 vCPUs (AMD EPYC).", "Together these used 81 vCPU-minutes."]}}